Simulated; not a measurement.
{"formula": "Rb4SeS", "space_group": "R-3m", "property": "effective masses", "method": {"name": "r²SCAN+rVV10 without spin–orbit coupling or phonons, as the bare bands' conductivity masses, averaged over each edge's carriers at 300 K", "program": "The DFT code and BoltzTraP2 26.3.1", "known_error": "We have no test on bands as narrow as its holes', whose masses depend strongly on the functional, and whose real carriers often hop as small polarons, while in our tests the electrons' masses of 12 semiconductors were 8% off HSE06's."}, "notes": ["A carrier's mass is the harmonic mean over directions.", "The distance to the next band is the least at one k-point, among the states within 0.1 eV of the edge.", "Coordinates of k are in the reciprocal axes of the conventional cell.", "The remaining notes are on the crystal's structure and ground state.", "The gap in r²SCAN+rVV10 is typically 20 to 30% too narrow, by our tests."], "structure": {"cell": {"a": 5.545, "c": 27.178}, "sites": [["Rb", "6c", 0, 0, 0.1274], ["Rb", "6c", 0, 0, 0.3775], ["Se", "3a", 0, 0, 0], ["S", "3b", 0, 0, 0.5]], "relaxed_in": "r²SCAN+rVV10", "starting_structure": "a calculated one from the Alexandria database"}, "values": {"electron_mass_mₑ": 0.35, "electron_density_of_states_mass_mₑ": 0.34, "effective_density_of_conduction_states_at_300_K_per_cm3": 5e+18, "conduction_bottom_at": "Γ", "distance_to_the_next_conduction_band_eV": 1.77, "hole_mass_mₑ": 6.4, "hole_masses_by_direction_mₑ": {"in the ab plane": 6.1, "along c": 7.2}, "hole_density_of_states_mass_mₑ": 15, "effective_density_of_valence_states_at_300_K_per_cm3": 1.4e+21, "valence_top_at": "zone-boundary point k = (0, 0.5, 1)", "distance_to_the_next_valence_band_eV": 0.0}, "ground_state": {"method": "r²SCAN+rVV10", "program": "dft", "energy_above_hull_meV_per_atom": 4, "magnetic_order": "none"}, "run_times": {"this_property": ["r²SCAN+rVV10 single point with band energies, 2 runs (6 atoms, 32 k-points): 5 s (bands at 22 k-points) and 9 s (bands at 35 k-points) on 4 vCPUs (Intel Xeon).", "r²SCAN+rVV10 single point with band energies, 4 runs (6 atoms, 32 k-points): from 7 s (bands at 184 k-points) to 14 s (bands at 320 k-points) on 16 vCPUs (Intel Xeon), summing to 42 s.", "BoltzTraP2, band interpolation and Boltzmann transport (6 atoms, 7 bands, 415 irreducible k-points): 14 s on 4 vCPUs (AMD EPYC).", "Together these used 13 vCPU-minutes."]}}